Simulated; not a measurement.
{"what": "The least recoil energy that knocks Si off a surface, as in sputtering and in the ion step of plasma atomic layer etching", "surface": "Si₀.₅Ge₀.₅(100)-(2×1), with one H on each dimer atom, then modified (added HF: 3 in the cell, or 2.4 per nm²)", "kick": "It's given to the Si atom, and not to the ligands that hang on it, along the outward normal.", "series": "Other records change the material, its ending, the modifier, its coverage, the kicked atoms or the angle.", "method": "Born–Oppenheimer molecular dynamics in plane-wave PAW DFT, with r²SCAN in VASP, a cutoff of 400 eV and no dipole correction. It has a shifted 2×2 mesh, Gaussian smearing of 0.08 eV, whose free energy it follows, and the PAW files F, Ge, H and Si.", "search": "The kicked atoms are given one common velocity, and the rest start still, at 0 K. Velocity Verlet moves them on VASP's forces, with no thermostat and a time step that keeps each move under about 0.1 Å. As bonds stretch, the electrons are solved again from spin-polarised starts, and a lower state is taken. A trial near the threshold then goes back to about where that state became the lower. The energy that it still gains is added to the outward motion of the kicked atoms and their ligands. A trial ends once the leading atom has turned back, or has come clear, with whatever it carries, by 2.5 Å more than the covalent radii's sum and at least 4 Å, or by 0.8 Å less once it's over the whole slab and pulled by under 0.2 eV/Å. One that does neither in 1.6 ps or 700 steps, or that nears the slab's next image, counts as not leaving. One that is clear counts as leaving if it has energy to spare. That is its kinetic energy along the normal, less the binding that remains and the numerical drift of the total energy, of which a hot molecule, or one with atoms that weren't kicked, is charged only its rise's share. The binding comes from the slab and the fragment calculated apart, each neutral and as it stands. Kicks are tried until one that takes it off and one that doesn't lie within 6%. That assumes that a stronger kick never does less, which can fail where the atom runs into others or can take them with it. Where that seemed likely, a weaker kick was tried too.", "limits": "This is one site and one direction, and counts only the first flight. What leaves is taken to be neutral, and the electrons stay in their lowest state that was found. Their total spin is free to change, which a real flight may be too quick for, and would then cost more. There are no vibrations, which would spread the threshold, and no spin–orbit coupling, which would lower it for a heavy open-shell atom. It isn't the ion energy at which sputtering begins, since an ion passes on only part of its energy, and that has to be turned outwards.", "check_against_measurements": "Three thresholds in r²SCAN were checked against electron-beam damage. A threshold's largest part is the energy to free an atom, which was checked by 24 elements' cohesive energies, without zero-point or spin–orbit terms. In r²SCAN those are a mean of 0.36 eV (6%) off, and the differences between elements 0.51 eV (25%), of which 94% have the right sign. The three thresholds meet the marks that were set beforehand, and those differences miss theirs, of 20%. Neither check has a surface of this sort, so it's unchecked.", "slab": "F₃Ge₂₈H₂₇Si₂₈, over 122 Å². The slab was cut from the bulk crystal, with 7 atomic layers and an H-capped back. The lowest 2 layers and their H are held. Of the surface before its modification: The alloy is one random arrangement, with each layer half Ge and every dimer Si–Ge, whereas Ge gathers at a real face. The modified layer is the lowest, in r²SCAN+rVV10 in our DFT code, of those that learned potentials proposed after 4,929 trial structures. A plasma leaves a layer that is less ordered, and often thicker. Its lattice is r²SCAN+rVV10's, from our DFT code. Its free atoms were relaxed in r²SCAN in VASP, to a largest force of 0.03 eV/Å.", "threshold_in_r²SCAN": {"eV": 6.62, "between_eV": [6.573, 6.786], "found": "where the spare energy vanishes, by interpolation", "the_Si_leaves_just_above_it_as": "SiF₃"}, "the_kicked_atoms": {"about": "In r²SCAN, before the kick. Bonds are judged by distance, up to 1.25 times the covalent radii's sum, but none is counted between a compound's cations, and only one for an H on a non-metal. Bader's charges scatter by about 0.1 e between like atoms, and divide a bond between the host's own atoms unreliably.", "kicked_mass_Da": 28.1, "depth_of_the_Si_under_the_highest_atom_Å": 1.01, "bonds_to_the_rest_Å": {"Si–F": [1.59, 1.59, 1.59], "Si–Ge": [2.35]}, "in_the_way": "Going straight, a kicked Si would pass 1.23 Å from F 81. They're 1.59 Å apart at rest, and their covalent radii sum to 1.68. That atom is carried off too.", "Bader_charges_e": {"the_kicked_Si": 2.46, "mean_of_the_atoms_that_hold_it": {"F": -0.84, "Ge": -0.18}}, "the_slab's_gap_on_these_k_points_eV": 1.86}, "frozen_removal_energy": {"about": "The energy to take the kicked atoms far away with every atom frozen, theirs and the slab's, as single points on the r²SCAN structure. The slab and the free atoms are each neutral, and each the lowest that a few starting spins led to. The other methods start from r²SCAN's electronic states, and only rVV10 has long-range dispersion. Nothing relaxes, so it's more than a desorption energy.", "eV": {"r²SCAN": 17.46, "r²SCAN+rVV10": 17.58, "PBEsol": 17.36, "RPBE": 15.68, "HSE06": 17.58}, "the_methods": "agree that it costs energy", "spread_eV": 1.9, "spread_%_of_r²SCAN's": 10.9, "moments_in_r²SCAN_μB": {"free Si": 2, "the slab that is left": 1.98}}, "trials_in_r²SCAN": [{"kick_eV": 4.626, "outcome": "the Si turned back", "after_fs": 355, "steps_calculated": 241, "highest_rise_of_its_centre_with_any_ligands_still_near_it_Å": 1.15, "gained_by_changes_of_spin_state_eV": 0.03, "drift_of_the_total_energy_%_of_the_kick": 3.8}, {"kick_eV": 5.972, "outcome": "the Si turned back", "after_fs": 261, "steps_calculated": 183, "highest_rise_of_its_centre_with_any_ligands_still_near_it_Å": 1.4, "gained_by_changes_of_spin_state_eV": 0.03, "drift_of_the_total_energy_%_of_the_kick": 4.4}, {"kick_eV": 6.366, "outcome": "the Si turned back", "after_fs": 258, "steps_calculated": 179, "highest_rise_of_its_centre_with_any_ligands_still_near_it_Å": 1.57, "gained_by_changes_of_spin_state_eV": 0.04, "drift_of_the_total_energy_%_of_the_kick": 4.3}, {"kick_eV": 6.573, "outcome": "SiF₃ comes clear, but would fall back", "after_fs": 166, "steps_calculated": 116, "highest_rise_of_its_centre_with_any_ligands_still_near_it_Å": 1.68, "kinetic_energy_along_the_normal_eV": 0.03, "binding_that_remains_eV": 0.4, "spare_eV": -0.39, "gained_by_changes_of_spin_state_eV": 0.04, "drift_of_the_total_energy_%_of_the_kick": 2.4}, {"kick_eV": 6.786, "outcome": "SiF₃ leaves", "after_fs": 70, "steps_calculated": 60, "highest_rise_of_its_centre_with_any_ligands_still_near_it_Å": 1.33, "kinetic_energy_along_the_normal_eV": 1.34, "binding_that_remains_eV": 0.08, "spare_eV": 1.23, "gained_by_changes_of_spin_state_eV": 0.04, "drift_of_the_total_energy_%_of_the_kick": 1.7}, {"kick_eV": 7.71, "outcome": "SiF₃ leaves", "after_fs": 91, "steps_calculated": 67, "highest_rise_of_its_centre_with_any_ligands_still_near_it_Å": 1.9, "kinetic_energy_along_the_normal_eV": 1.69, "binding_that_remains_eV": 0.56, "spare_eV": 1.09, "gained_by_changes_of_spin_state_eV": 0.03, "drift_of_the_total_energy_%_of_the_kick": 1.7}, {"kick_eV": 12.85, "outcome": "SiF₃ leaves", "after_fs": 74, "steps_calculated": 55, "highest_rise_of_its_centre_with_any_ligands_still_near_it_Å": 2.06, "kinetic_energy_along_the_normal_eV": 2.93, "binding_that_remains_eV": 0.46, "spare_eV": 2.47, "gained_by_changes_of_spin_state_eV": 0.08, "drift_of_the_total_energy_%_of_the_kick": 0.1}, {"kick_eV": 21.41, "outcome": "SiF₃ leaves, and is so stretched that it may come apart", "after_fs": 69, "steps_calculated": 63, "highest_rise_of_its_centre_with_any_ligands_still_near_it_Å": 2.55, "kinetic_energy_along_the_normal_eV": 5.08, "binding_that_remains_eV": 0.89, "spare_eV": 4.17, "gained_by_changes_of_spin_state_eV": 0.1, "drift_of_the_total_energy_%_of_the_kick": 0.2}, {"kick_eV": 24.74, "outcome": "SiF₃ leaves, and is so stretched that it may come apart", "after_fs": 83, "steps_calculated": 73, "highest_rise_of_its_centre_with_any_ligands_still_near_it_Å": 3.56, "kinetic_energy_along_the_normal_eV": 5.54, "binding_that_remains_eV": 0.76, "spare_eV": 4.75, "gained_by_changes_of_spin_state_eV": 0.11, "drift_of_the_total_energy_%_of_the_kick": 0.2}], "the_slowest_flight_that_left": {"about": "In r²SCAN, after the kick of 6.786 eV. The rise, the kinetic energy and the pull are along the normal, for the centre of mass of the kicked atoms with any ligands that hung on them, less any that have broken away. Their moment is that within the PAW spheres, which hold only part of it.", "columns": ["fs", "rise_Å", "kinetic_energy_eV", "the_cell's_potential_energy_eV", "pull_back_eV_per_Å", "moment_μB"], "rows": [[24.97, 0.52, 1.67, 4.54, 0.79, 0.35], [51.97, 1.02, 1.38, 4.0, 0.31, 0.41]], "hardest_pull_eV_per_Å": 1.63, "at_a_rise_of_Å": 0.15, "as_SiF₃_comes_clear": {"angle_from_the_normal_deg": 3, "kinetic_energy_of_its_sideways_motion_eV": 0.0, "kinetic_energy_of_its_rotation_and_vibration_eV": 1.73, "kinetic_energy_of_the_slab_eV": 0.05, "largest_move_of_an_atom_of_the_slab_Å": 0.21}}, "least_energy_of_a_particle_that_could_give_the_kick": {"about": "By the kinematics of one elastic head-on collision, from the r²SCAN threshold. They hold only for one direct hit from behind the atom, as by an electron that has crossed a thin foil, and aren't thresholds for a plasma's ions.", "an_ion_eV": {"He": 15.2, "Ne": 6.81, "Ar": 6.83, "Kr": 8.81, "Xe": 11.4}, "an_electron_keV": 78.7}, "tests_of_the_method": {"The frozen removal energy in r²SCAN on a Γ-centred 3×3 mesh": {"eV": 17.46, "difference_eV": 0.0, "difference_%": 0.0}}, "structure": {"about": "In Å, with atoms counted from 0.", "cell": [[11.067, 0.0, 0.0], [0.0, 11.067, 0.0], [0.0, 0.0, 26.2]], "symbols": ["Si", "Si", "Ge", "Si", "Ge", "Si", "Ge", "Ge", "Ge", "Si", "Ge", "Si", "Si", "Si", "Ge", "Ge", "H", "H", "H", "H", "H", "H", "H", "H", "H", "H", "H", "H", "H", "H", "H", "H", "Si", "Ge", "Ge", "Si", "Ge", "Si", "Si", "Ge", "Si", "Ge", "Si", "Ge", "Si", "Ge", "Ge", "Si", "Ge", "Si", "Si", "Ge", "Si", "Ge", "Ge", "Si", "Ge", "Si", "Ge", "Ge", "Ge", "Si", "Si", "Si", "Si", "Si", "H", "H", "F", "H", "H", "H", "H", "Si", "Si", "Ge", "Ge", "Ge", "Ge", "H", "H", "F", "F", "H", "H", "H"], "positions": [[8.3, 5.533, 2.959], [0.0, 8.3, 2.959], [8.3, 0.0, 2.959], [0.0, 2.767, 2.959], [2.767, 5.533, 2.959], [5.533, 8.3, 2.959], [2.767, 0.0, 2.959], [5.533, 2.767, 2.959], [9.683, 4.15, 4.343], [1.383, 6.917, 4.343], [9.683, 9.683, 4.343], [1.383, 1.383, 4.343], [4.15, 4.15, 4.343], [6.917, 6.917, 4.343], [4.15, 9.683, 4.343], [6.917, 1.383, 4.343], [7.483, 4.721, 2.046], [9.133, 6.326, 2.044], [0.831, 9.102, 2.049], [10.237, 7.505, 2.044], [7.467, 10.225, 2.018], [9.121, 0.841, 2.006], [10.257, 1.954, 2.036], [0.807, 3.582, 2.037], [3.584, 6.371, 2.0], [1.93, 4.685, 2.029], [6.342, 9.119, 2.042], [4.724, 7.488, 2.036], [1.928, 10.234, 2.017], [3.598, 0.842, 2.015], [6.372, 3.599, 2.017], [4.704, 1.916, 2.021], [0.055, 5.527, 5.705], [2.723, 8.29, 5.756], [11.072, 0.025, 5.77], [2.731, 2.79, 5.67], [5.552, 5.529, 5.724], [8.275, 8.295, 5.693], [5.541, 11.046, 5.715], [8.331, 2.754, 5.791], [1.378, 4.129, 7.095], [4.158, 6.922, 7.181], [1.355, 9.675, 7.137], [4.092, 1.351, 7.017], [6.965, 4.189, 7.103], [9.701, 6.929, 7.036], [6.911, 9.665, 7.143], [9.725, 1.401, 7.2], [2.753, 5.477, 8.563], [5.526, 8.302, 8.588], [2.731, 11.018, 8.431], [5.528, 2.779, 8.352], [8.322, 5.589, 8.422], [11.035, 8.316, 8.548], [8.331, 11.082, 8.589], [0.048, 2.774, 8.52], [4.232, 4.078, 9.938], [4.123, 9.749, 9.853], [6.814, 1.43, 9.9], [9.68, 4.218, 9.851], [1.367, 6.905, 9.969], [9.604, 9.608, 9.965], [1.496, 1.399, 9.812], [5.005, 0.458, 11.122], [11.149, 5.414, 11.302], [-2.634, 13.681, 13.25], [10.423, 10.369, 10.937], [12.079, 4.417, 11.898], [-1.84, 12.306, 13.133], [1.909, 9.244, 12.202], [0.64, 11.677, 10.731], [10.433, 6.1, 12.403], [5.371, 0.068, 12.512], [6.92, 6.842, 9.839], [6.05, 5.073, 11.109], [8.097, 8.322, 11.265], [7.768, 3.322, 11.115], [2.79, 8.377, 11.281], [3.294, 2.206, 11.163], [2.862, 2.555, 12.6], [7.053, 9.286, 11.869], [-3.836, 13.424, 14.256], [-1.651, 14.712, 13.959], [3.715, 7.535, 12.185], [8.793, 7.615, 12.436], [5.732, 5.461, 12.511]], "held_atoms": [0, 1, 2, 3, 4, 5, 6, 7, 8, 9, 10, 11, 12, 13, 14, 15, 16, 17, 18, 19, 20, 21, 22, 23, 24, 25, 26, 27, 28, 29, 30, 31], "kicked_atoms": [65], "direction_of_the_kick": [0, 0, 1], "moves_of_over_0.2_Å_by_the_end_of_the_trial_at_6.786_eV": {"Si 65": [0.17, -0.1, 2.07], "F 68": [-0.28, 0.39, 1.02], "Ge 76": [0.04, -0.04, 0.21], "F 81": [-0.18, -0.15, 1.0], "F 82": [0.09, 0.04, 0.89]}}, "run_times": ["r²SCAN relaxation in VASP (86 atoms): 985 s on 32 vCPUs (Intel Xeon).", "single point in VASP (r²SCAN), 10 runs (82 to 86 atoms): 57 to 2,224 s each on 32 vCPUs (AMD EPYC, Intel Xeon).", "single points of a free atom or molecule in VASP, in several spin states (r²SCAN), 7 runs (1 to 4 atoms): 33 to 224 s each on 16 vCPUs (AMD EPYC, Intel Xeon).", "a leg of a r²SCAN trajectory in VASP, 31 runs (86 atoms): 1,022 to 5,697 s each on 32 vCPUs (AMD EPYC, Intel Xeon).", "single points in VASP (r²SCAN, r²SCAN+rVV10, PBEsol, RPBE), 2 runs (85 to 86 atoms): 231 to 1,637 s each on 32 vCPUs (AMD EPYC).", "single points of a free atom or molecule in VASP, in several spin states (r²SCAN, r²SCAN+rVV10, PBEsol, RPBE) (1 atoms): 51 s on 16 vCPUs (AMD EPYC).", "r²SCAN single point in VASP, with Bader's charges by critic2 (86 atoms): 108 s on 32 vCPUs (Intel Xeon).", "single points in VASP (r²SCAN, HSE06), 2 runs (85 to 86 atoms): 1,231 to 3,591 s each on 32 vCPUs (AMD EPYC, Intel Xeon).", "single points of a free atom or molecule in VASP, in several spin states (r²SCAN, HSE06) (1 atoms): 46 s on 16 vCPUs (AMD EPYC)."]}